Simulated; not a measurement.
{"formula": "TiRh", "space_group": "P4/mmm", "property": "phonon spectrum", "method": {"name": "harmonic phonons by finite displacements in r²SCAN", "program": "Our DFT code for the forces and phonopy 4.13 for the interpolation, with our own scripts for the force constants and sums", "known_error": "In our tests of r²SCAN, 11 of 136 crystals with a measured structure had an imaginary mode, and in 7 crystals whose lowest mode was at 20i to 73i cm⁻¹, VASP's lay within 9 cm⁻¹ of it."}, "notes": ["The force constants are from frozen waves at 8 distinct wavevectors, on a superlattice that is at least 6 Å across.", "The electrons are smeared by 0.15 eV, which weakens any anomaly that comes from the Fermi surface.", "The zone's boundary is listed only where a wave doubles the cell.", "The k-points can move a metal's low modes far: in our tests a denser mesh raised one by half in one metal, and made a large imaginary one real in another.", "The spectrum is that of this magnetic state, and weak moments that the real metal lacks could hide an instability.", "The dispersion's lines are in the reciprocal axes of the conventional cell, and run from Γ up to the wave that doubles the primitive cell. A point with * is interpolated, which is least sure for the lowest branches, and can make a real mode imaginary. On a superlattice under 10 Å across, a low mode with * can be off by half or more, as one was in our test of HfVGe.", "A negative frequency is an imaginary one.", "Wavevectors q are in the reciprocal axes of the conventional cell.", "The remaining notes are on the crystal's structure and ground state.", "A real form can lie above another if it is made at high pressure or temperature. DFT can also misrank two forms, as r²SCAN puts rutile above anatase, and hcp Co above bcc."], "caution": "Some of these results are doubtful; see the notes after them.", "structure": {"cell": {"a": 2.945, "c": 3.395}, "sites": [["Ti", "1a", 0, 0, 0], ["Rh", "1d", 0.5, 0.5, 0.5]], "relaxed_in": "r²SCAN", "starting_structure": "a calculated one from the Materials Project"}, "values": {"has_imaginary_modes": true, "most_imaginary_frequency_cm-1": -127, "most_imaginary_at": "q = (1/4, 1/4, 1/2)", "highest_frequency_cm-1": 322, "optical_frequencies_at_gamma_cm-1": [185, 185, 198], "frequencies_at_zone_boundary_cm-1": {"R": [-110, 95, 119, 149, 232, 277], "Z": [-70, 77, 77, 152, 152, 300], "X": [98, 126, 126, 178, 181, 322], "M": [110, 149, 188, 188, 268, 268], "A": [119, 185, 185, 190, 278, 278]}, "dispersion_cm-1": {"(ζ, 0, 0)": {"ζ = 0": [0, 0, 0, 185, 185, 198], "ζ = 1/8*": [26, 38, 79, 172, 198, 198], "ζ = 1/4*": [60, 69, 138, 149, 194, 243], "ζ = 3/8*": [90, 100, 136, 170, 184, 298], "ζ = 1/2": [98, 126, 126, 178, 181, 322]}, "(ζ, ζ, 0)": {"ζ = 0": [0, 0, 0, 185, 185, 198], "ζ = 1/8*": [50, 53, 105, 174, 196, 197], "ζ = 1/4": [92, 114, 149, 186, 202, 223], "ζ = 3/8*": [109, 162, 168, 173, 250, 253], "ζ = 1/2": [110, 149, 188, 188, 268, 268]}, "(0, 0, ζ)": {"ζ = 0": [0, 0, 0, 185, 185, 198], "ζ = 1/8*": [25, 25, 41, 182, 182, 211], "ζ = 1/4*": [30, 48, 48, 171, 171, 248], "ζ = 3/8*": [-54, 68, 68, 159, 159, 286], "ζ = 1/2": [-70, 77, 77, 152, 152, 300]}}, "density_of_states": {"bin_width_cm-1": 20, "percent_of_modes": [0, 1, 2, 4, 6, 7, 11, 11, 10, 9, 8, 7, 5, 7, 2, 1, 0], "percent_imaginary": 8.0}, "mean_frequency_cm-1": null, "zero_point_energy_meV_per_atom": null, "vibrational_entropy_J_per_K_mol_atoms": null, "isochoric_heat_capacity_J_per_K_mol_atoms": null}, "ground_state": {"method": "r²SCAN", "program": "our DFT code", "energy_above_hull_meV_per_atom": 24, "magnetic_order": "antiferromagnetic", "kind_of_order_is_decided_in_this_method": false}, "notes_on_the_results": {"notes": ["The imaginary modes weren't calculated again with more k-points, although too few can make one where the bands are steep.", "There are imaginary modes at 3 of the 8 wavevectors that were calculated. The lowest calculated mode is 127i cm⁻¹ at q = (1/4, 1/4, 1/2). It has 67% of its kinetic energy on Rh and 33% on Ti. So in r²SCAN the crystal would distort at 0 K, but that functional can invent such a mode in a magnetic metal. In our test it gave a stable ferromagnet (hcp Co) a mode of about 250i cm⁻¹ in two codes, where PBEsol has a real one at 266 cm⁻¹.", "The sums over the modes don't count as values, since they need every mode to be real. With every imaginary mode, which is 8.0% of all, taken as a real one of the same size, the sums over the zone give a mean frequency of 163 cm⁻¹, a zero-point energy of 30.2 meV per atom, and at 298 K an entropy of 34.4 and a heat capacity of 23.5 J/(K·mol of atoms).", "The forces are those of its calculated antiferromagnetic order at 0 K.", "The remaining notes are on the crystal's structure and ground state.", "The crystal lies 24 meV per atom above another structure of this formula, one built by analogy with a form of ZrRh, in space group Cmcm.", "The magnetic order is undecided, since the lowest states are too close to rank with confidence. DFT often gives a metal weak moments that the real one lacks, so this one's may not be real."]}, "run_times": {"this_property": ["Our DFT code, r²SCAN single point (4 atoms, 3,584 k-points, spin-polarised): 33 s on 4 vCPUs (AMD EPYC).", "Our DFT code, r²SCAN single point, 12 runs (spin-polarised): from 54 s (4 atoms, 3,584 k-points) to 5.8 min (16 atoms, 896 k-points) on 16 vCPUs, summing to 26 min.", "phonopy, phonon spectrum and thermal properties from given force constants (2 atoms): 2 s on 4 vCPUs (AMD EPYC).", "phonopy, phonon density of states from given force constants (2 atoms): 2 s on 4 vCPUs (AMD EPYC).", "phonopy, phonon dispersion from given force constants (2 atoms): 2 s on 4 vCPUs (AMD EPYC).", "Together these used 6.9 vCPU-hours."]}}